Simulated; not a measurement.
{"material": "amorphous Ge₂₁Si₁₈S₆₁", "nominal_atomic_percent": {"Ge": 21.0, "S": 61.0, "Si": 18.0}, "how_its_cells_were_made": "A learned potential (a NEP) cooled 6 melts of about 100 atoms (starting temperature 1200 K) at 0.7 K/ps, under 0.3 GPa, and another, PET-MAD, annealed them. VASP, in r²SCAN+rVV10 without spin, then relaxed each glass's atoms and volume at 0 K. The melts were cooled under a load, which was chosen to bring six trial glasses near their measured densities. So fast a quench leaves more disorder than a real glass has, and the composition may really crystallise or unmix.", "cell": "Number 2 of 6. One cell's values scatter about the glass's.", "atoms_in_the_cell": {"Ge": 21, "S": 61, "Si": 18}, "structure": {"method": "A learned potential's quench, last relaxed in r²SCAN+rVV10 by our DFT code.", "cubic_cell_side_angstrom": 13.876, "positions_angstrom": {"Ge": [[10.18, 3.49, 6.94], [3.43, 9.82, 5.49], [3.48, 6.75, 3.99], [3.82, 11.42, 8.01], [11.86, 7.2, 8.87], [3.21, 2.07, 7.96], [13.06, 9.74, 6.82], [4.77, 6.9, 7.96], [2.11, 7.06, 10.44], [1.25, 11.51, 8.09], [5.3, 0.32, 5.79], [6.96, 1.94, 7.44], [1.05, 6.83, 7.29], [4.57, 13.73, 13.13], [7.36, 12.32, 11.53], [7.15, 5.69, 7.74], [5.2, 6.19, 11.61], [8.25, 5.87, 1.89], [4.29, 12.18, 2.82], [10.32, 5.13, 8.94], [3.7, 12.18, 10.46]], "S": [[12.08, 0.49, 6.05], [1.13, 2.3, 6.82], [6.37, 5.34, 3.01], [0.21, 4.85, 12.22], [1.57, 8.67, 0.14], [5.1, 11.56, 12.2], [3.78, 5.5, 9.74], [4.73, 2.59, 6.18], [13.26, 4.24, 4.63], [5.18, 10.81, 4.21], [0.5, 6.01, 1.82], [0.41, 11.4, 5.98], [0.01, 5.7, 8.82], [4.11, 8.39, 11.62], [11.23, 9.43, 1.36], [11.83, 7.41, 11.17], [6.76, 0.72, 12.39], [9.01, 13.48, 5.47], [9.86, 6.62, 3.22], [2.44, 5.52, 6.06], [13.66, 9.9, 8.93], [7.09, 1.84, 3.46], [2.35, 3.42, 3.54], [4.85, 7.88, 5.55], [8.1, 7.31, 6.51], [9.29, 9.26, 9.29], [6.03, 12.95, 1.58], [8.62, 10.0, 3.21], [11.11, 3.91, 10.7], [11.37, 5.44, 0.03], [1.78, 11.6, 11.55], [6.26, 2.76, 9.53], [3.81, 0.63, 10.8], [7.79, 10.68, 6.8], [5.02, 2.59, 1.08], [8.4, 3.89, 0.87], [7.85, 3.92, 6.45], [6.72, 13.1, 9.37], [10.92, 1.28, 13.28], [11.7, 11.9, 3.7], [10.48, 12.39, 8.6], [2.64, 8.16, 8.25], [10.81, 1.37, 2.94], [9.47, 12.58, 1.1], [8.24, 5.72, 9.69], [13.59, 2.91, 1.26], [4.65, 8.59, 1.27], [10.92, 9.74, 6.18], [8.18, 7.64, 0.57], [9.68, 1.67, 8.38], [5.9, 8.62, 9.02], [3.49, 13.57, 7.12], [3.74, 0.39, 3.55], [2.55, 11.55, 1.62], [0.44, 1.01, 12.0], [12.35, 12.32, 11.53], [0.51, 13.54, 8.84], [3.62, 5.68, 13.37], [12.99, 13.18, 0.98], [2.03, 8.77, 3.65], [13.61, 7.79, 5.83]], "Si": [[6.71, 3.45, 2.09], [7.69, 8.85, 7.91], [9.51, 8.41, 2.09], [5.47, 0.98, 2.4], [1.32, 3.75, 5.38], [5.93, 0.88, 10.39], [12.64, 0.06, 12.89], [10.28, 0.07, 7.14], [0.48, 4.13, 2.8], [12.02, 5.44, 11.85], [13.38, 4.83, 0.33], [2.75, 9.42, 1.75], [10.26, 11.07, 2.36], [3.45, 7.75, 13.53], [10.87, 13.73, 4.43], [0.37, 13.06, 10.88], [9.73, 10.63, 7.7], [11.05, 0.14, 1.21]]}}, "density": {"method": "The volume that VASP's r²SCAN+rVV10 gave after the learned potential's quench.", "known_error": "It was about 4% under the measured density in 32 chalcogenide glasses and films.", "g_per_cm3": 2.48}, "thermal_conductivity": {"method": "Calculated by the harmonic theory of Allen and Feldman, in r²SCAN+rVV10 without spin, by our plane-wave PAW DFT code. That relaxed the cell's atoms again at its volume, to 0.003 eV/Å, and found its force constants by perturbation theory, at 300 eV and Γ. They were interpolated to 4×4×4 wavevectors, with the long-ranged forces of the Born charges. A mode's diffusivity sums its couplings to the others by the heat flux, and we gave that sum's delta function a Gaussian's standard deviation of 0.7 meV, which is four spacings of the lower half of the modes. The modes have Bose–Einstein statistics, and the structure is frozen at every temperature. Anharmonicity, the long free paths of sound waves, any electrons' heat and a film's interfaces are left out.", "known_error": "It usually reads low, and it failed its check on changes. For about 35 chalcogenide glasses and films at room temperature, it gave a median of about 0.75 of the measured value, and 0.6 to 1.15 for eight in ten. Most bulk selenides read about 0.7, as did Ge₂Sb₂Te₅, the best-measured film, while one laboratory's films and two Te-rich glasses mostly read high. It followed the changes among bulk Ge–Ga–Se glasses, but among like tellurides it did worse than assuming none. Other temperatures are unchecked, and many such glasses soften or crystallise below 600 K.", "at_300_k_w_per_m_k": 0.231, "along_x_y_and_z_at_300_k_w_per_m_k": [0.193, 0.255, 0.244], "by_temperature_w_per_m_k": {"100 K": 0.181, "150 K": 0.205, "200 K": 0.218, "250 K": 0.226, "300 K": 0.231, "400 K": 0.236, "500 K": 0.239, "600 K": 0.241}}, "dielectric_response": {"method": "Perturbation theory in r²SCAN+rVV10 by our DFT code, on one shifted k-point, with the ions' part from the harmonic modes at Γ. One soft mode can dominate that part in a cell.", "known_error": "These weren't checked against measurements, and defect levels in a quenched cell's gap can inflate them. In 99 chalcogenide cells the electronic constant was a median 6% above that of a method in VASP, and the static one 9%. In this cell, the program warned that the k-points may be too few for this response.", "electronic_dielectric_constant": 5.29, "static_dielectric_constant": 10.0, "mean_born_charges_e": {"Ge": 2.05, "S": -1.44, "Si": 2.49}}, "run_times": ["r²SCAN+rVV10 relaxation, perturbation theory with a field and Allen–Feldman sums in our DFT code (100 atoms): 563 s on 16 vCPUs (AMD EPYC)."]}